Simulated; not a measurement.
{"series": "Loss of NEtMe from Mo(NEtMe)Z5 as a radical, in the gas", "what_changes": "the ligand Z, which stays", "about": "These values are gathered from the members' own records, and the series may have further members that aren't given here. A pair of members is compared in the methods that have both. The methods disagree on it if two put it in opposite orders, each by more than any stated margin, and it's otherwise too close to tell if one is within that margin. Signs are counted likewise. A percentage is null where the mean size is within the margin. Agreement between methods doesn't show that they're right.", "quantities": [{"quantity": "the reaction's enthalpy at 298 K, in kJ/mol", "methods_and_checks": ["Single points, in Gaussian bases, on PBE0-D3(BJ) structures, with shared vibrational and spin–orbit terms. CCSD(T) is in a triple-zeta basis, with MP2's correction to quadruple zeta. A member may never have been made. The check that follows covers only the members that are marked as within it. On 30 measured transition metals' bond enthalpies (nearly all to F, Cl or methyl, and none of them to Zr or Hf), ωB97M-V is off by a mean of 18 kJ/mol (4.8%), and passes the marks that were set beforehand."], "members": [{"member": "MoF5(NEtMe) (Z = F)", "note": "ωB97M-V's reaction energy is 44 kJ/mol below CCSD(T)'s 238 (both electronic), so the main value is unsure.", "ωB97M-V": 180.4, "PBE0-D3(BJ)": 191.7, "r²SCAN-D4": 222.3, "ωB97M(2)": 218.0, "CCSD(T)": 224.1}, {"member": "Mo(NEtMe)6 (Z = NEtMe, ethylmethylamido)", "note": "Without the double hybrid the functionals' values of the reaction energy still span 46 kJ/mol, and no CCSD(T) decides between them.", "ωB97M-V": 108.9, "PBE0-D3(BJ)": 118.3, "r²SCAN-D4": 155.2, "ωB97M(2)": 183.8}], "agreement": {"margin": 4.0, "all methods": {"on_each_member's_sign": {"agree": 2, "disagree": 0}, "on_each_pair's_order": {"agree": 1, "disagree": 0}}, "PBE0-D3(BJ) against ωB97M-V": {"on_each_member's_sign": {"agree": 2, "disagree": 0}, "on_each_pair's_order": {"agree": 1, "disagree": 0}, "mean_difference": 10.3, "mean_absolute_difference_as_percent_of_the_mean_size": 7.2, "mean_absolute_difference_in_changes_between_members_as_percent_of_their_mean_size": 2.7}, "r²SCAN-D4 against ωB97M-V": {"on_each_member's_sign": {"agree": 2, "disagree": 0}, "on_each_pair's_order": {"agree": 1, "disagree": 0}, "mean_difference": 44.1, "mean_absolute_difference_as_percent_of_the_mean_size": 30.5, "mean_absolute_difference_in_changes_between_members_as_percent_of_their_mean_size": 6.2}, "ωB97M(2) against ωB97M-V": {"on_each_member's_sign": {"agree": 2, "disagree": 0}, "on_each_pair's_order": {"agree": 1, "disagree": 0}, "mean_difference": 56.2, "mean_absolute_difference_as_percent_of_the_mean_size": 38.9, "mean_absolute_difference_in_changes_between_members_as_percent_of_their_mean_size": 52.2}}}, {"quantity": "the length of the bond that breaks, in Å", "methods_and_checks": ["Relaxed in PBE0-D3(BJ), in the DFT code. On 33 measured gas-phase bond lengths, PBE0-D3(BJ) is off by a mean of 0.009 Å (0.5%), and passes the marks that were set beforehand."], "members": [{"member": "MoF5(NEtMe) (Z = F)", "PBE0-D3(BJ)": 1.909}, {"member": "Mo(NEtMe)6 (Z = NEtMe, ethylmethylamido)", "PBE0-D3(BJ)": 2.039}]}]}